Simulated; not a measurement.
{"formula": "Sr3BiV3O12", "space_group": "C2/m", "property": "refractive index and optical absorption", "method": {"name": "r²SCAN with spin–orbit coupling, by independent particles, with the shift that would give HSE06's gap without the coupling, and without excitons, local fields or phonons", "program": "dft", "known_error": "In our tests it missed 15 measured gaps of compounds of Tl, Pb or Bi by 0.4 eV on average, mostly too low, and eight refractive indices were 4% too high."}, "notes": ["Each transition is smeared by 0.1 eV, which limits how well an onset is placed.", "The onsets share the error of HSE06's gap. In our tests on 35 oxides of early transition metals to which it gave over 4 eV, HSE06's gap was always wider than the measured one, mostly an edge of absorption, by 1.0 eV on average.", "The remaining notes are on the crystal's structure and ground state.", "With spin–orbit coupling a gap in r²SCAN is usually too narrow, so it needn't be nearer the real one than the gap without."], "caution": "The crystal's structure or ground state is in some doubt; see the notes after the results.", "values": {"refractive_index_at_long_wavelengths": 2.09, "electronic_permittivity": 4.36, "refractive_index_at_589_nm": 2.16, "refractive_index_at_589_nm_by_polarisation": {"at 10° from a": 2.13, "along b": 2.16, "at 37° from c": 2.18}, "birefringence_at_long_wavelengths": 0.051, "birefringence_at_589_nm": 0.047, "abbe_number": 21, "onset_of_direct_absorption_at_1_per_μm_eV": 4.09, "onset_above_band_gap_eV": 0.08, "onset_of_direct_absorption_at_10_per_μm_eV": 4.18, "direct_absorption_at_589_nm_per_μm": 0, "efficiency_of_an_ideal_solar_cell_0.5_μm_thick_by_direct_absorption_percent": 0.0}, "structure": {"cell": {"a": 9.83, "b": 16.88, "c": 7.329, "beta": 117.1}, "sites": [["Sr", "4i", 0.194, 0, 0.6216], ["Sr", "8j", 0.2074, 0.3431, 0.5978], ["Bi", "4g", 0, 0.3163, 0], ["V", "4i", 0.396, 0, 0.2099], ["V", "8j", 0.0892, 0.168, 0.7855], ["O", "4i", 0.2595, 0, 0.9736], ["O", "4i", 0.3185, 0, 0.3772], ["O", "8j", 0.0225, 0.2511, 0.3201], ["O", "8j", 0.0005, 0.4127, 0.2418], ["O", "8j", 0.0274, 0.0896, 0.3163], ["O", "8j", 0.1582, 0.1842, 0.0411], ["O", "8j", 0.2415, 0.16, 0.7267]], "relaxed_in": "r²SCAN", "starting_structure": "a calculated one from the Materials Project"}, "ground_state": {"method": "r²SCAN", "program": "dft", "energy_above_hull_meV_per_atom": 77, "magnetic_order": "none"}, "notes_on_the_results": {"notes": ["Every transition is moved up by 0.98 eV, which without the coupling would make the least direct gap 4.46 eV, as in HSE06. The coupling narrows r²SCAN's least direct gap by 0.37 eV, to 3.12 eV, which the shift makes 4.09 eV. It narrows r²SCAN's band gap by 0.37 eV, and the same change turns the 4.38 eV in HSE06 into 4.01 eV.", "All polarisations reach 1 per μm together, at 4.09 eV.", "Up to 11 eV, the mean ε₂, smoothed by 0.1 eV, has peaks of 6.0 at 7.3 eV and 6.0 at 8.3 eV.", "Without the coupling, by the same functional and shift, absorption would reach 1 per μm at 4.46 eV, which is 0.08 eV above its band gap of 4.38 eV; the spread between polarisations would be 0.09 eV; the index at 589 nm would be 2.13; the Abbe number would be 23.8; a film's efficiency would be 0.0%.", "HSE06's own gap with the coupling is 3.91 eV, where this spectrum takes 4.01.", "The remaining notes are on the crystal's structure and ground state.", "The ground state's band edges weren't searched for again with spin–orbit coupling, so its gap with that may be too wide.", "Without spin–orbit coupling, a wide gap in r²SCAN of an oxide of Bi is typically within about 10% of the measured edge of absorption."]}, "run_times": {"this_property": ["r²SCAN single point (38 atoms, 24 k-points): 42 s on 4 vCPUs (Intel Xeon).", "HSE06 single point with band energies (38 atoms, 12 k-points, bands at 6 k-points): 36 s on 16 vCPUs (AMD EPYC).", "r²SCAN+SOC single point with band energies (38 atoms, 24 k-points, with a search for the band edges over many further k-points): 32 s on 16 vCPUs (AMD EPYC).", "r²SCAN+SOC single point with independent-particle optics (38 atoms, 36 k-points, 288-point k-mesh for the optics, 662 bands): 10 min on 16 vCPUs (AMD EPYC).", "r²SCAN single point with independent-particle optics, 2 runs (38 atoms, 36 k-points, 331 bands): 83 s (k·p interpolation between the k-points) and 7.8 min (288-point k-mesh for the optics) on 16 vCPUs.", "Together these used 5.5 vCPU-hours."]}}